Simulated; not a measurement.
{"formula": "Ag2GeO3", "space_group": "P2_12_12_1", "property": "point defect", "of": {"defect": "Sb on Ge's site"}, "method": {"name": "DD-RSH-CAM supercell at one k-point, with the atoms held where r²SCAN left them after a search in PBEsol, and corrected for its size", "program": "VASP 6.6.1, with our DFT code for the band gap and the permittivities, and pydefect 0.10.1 for the correction", "known_error": "Seventeen donors' levels were 0.19 eV from measured ones on average, but the six deeper than 0.1 eV were 0.4 off and the worst 1.7."}, "notes": ["Those differ slightly, which adds to the error of any difference between the runs, and can by itself fail a check.", "Only the nearest neighbours are listed, so longer bonds may be left out.", "In our tests on nine oxides of Zn, Cd or main-group metals, DD-RSH-CAM's gap was always wider than the measured one, by 0.7 eV on average. So this gap may be too wide, and levels may lie nearer one edge or both than is given.", "The remaining notes are on the crystal's structure and ground state.", "r²SCAN puts Cu's and Ag's filled d levels too high, so such a compound's gap is typically 0.8 to 1.5 eV too narrow, and can close."], "caution": "Some of these results are doubtful; see the notes after them.", "values": {"host_band_gap_eV": 2.11, "stable_charges": [1, 0], "further_charges_may_be_stable": true, "transition_levels": [{"charges": "+1/0", "above_valence_band_eV": null, "below_conduction_band_eV": null}]}, "structure": {"cell": {"a": 4.655, "b": 6.985, "c": 10.569}, "sites": [["Ag", "4a", 0.0174, 0.1039, 0.2729], ["Ag", "4a", 0.0905, 0.1292, 0.6245], ["Ge", "4a", 0.019, 0.6319, 0.5646], ["O", "4a", 0.1516, 0.9154, 0.959], ["O", "4a", 0.1945, 0.6436, 0.7107], ["O", "4a", 0.2279, 0.3282, 0.9404]], "relaxed_in": "r²SCAN", "starting_structure": "a calculated one from the Materials Project"}, "ground_state": {"method": "r²SCAN", "program": "our DFT code", "energy_above_hull_meV_per_atom": 15, "magnetic_order": "none"}, "notes_on_the_results": {"notes": ["Charges from +1 to −1 were calculated, in a supercell of 96 atoms whose images lie 11.6 Å apart. There, at one mean-value k-point, away from Γ, VASP relaxed ten defect structures with PBEsol, and then, with r²SCAN, the best at each charge that the defect held. A relaxation stops, often at its first step in the second functional, once it is predicted to gain under 4 meV more in the first or 8 meV in the second, and that gain is counted. One that runs out of steps may have up to 50 meV left. The size correction (after Kumagai and Oba) uses a static permittivity of 9.2 to 9.7 by axis, from our DFT code's perturbation theory with r²SCAN. That functional gives this crystal a direct gap of only 0.51 eV, so the permittivity is a rough one, from a coarse k-mesh that avoids the points of high symmetry.", "VASP then ran DD-RSH-CAM on three of the defect's structures and on the perfect cell, with the atoms held. Those are the states that were stable in r²SCAN or might become so, and the hybrid hasn't tested any other charge. The valence-band top is the perfect cell's highest level, moved by r²SCAN's step from its k-point to the true top, and the gap of 2.1 eV is DD-RSH-CAM's by our DFT code. DD-RSH-CAM's share of exact exchange falls from 100% at short range to 19% at long range, which is the inverse of the crystal's electronic permittivity, and is half way between at 0.4 Å.", "As the Fermi level rises through the gap, the defect's charge goes from +1 to 0. (+1/0) isn't settled: at a charge of 0, not every starting structure settled in the search for a distortion that traps its electron. It isn't known whether the defect can turn negative.", "Counting from the valence-band top, the study from r²SCAN's energies, in HSE06's gap of 1.3 eV, has (+1/0) at 1.17 eV. That puts (+1/0) 0.14 eV below HSE06's conduction-band bottom.", "At a charge of +1, it has 4 O at 1.87 to 1.93 Å, where Ge had 4 O at 1.73 to 1.79 Å.", "At a charge of 0, DD-RSH-CAM leaves a force of 0.9 eV/Å, net of any in the perfect cell, on an atom of a localised state that misses being stable by 0.12 eV, so that state might gain up to some tenths of an eV by relaxing.", "At a charge of −1 the extra electrons spread widely from each of the search's usual starting structures that settled in PBEsol, whose conduction band lies too low. So four distorted starting structures were relaxed again at a k-point where that band lies 0.51 eV higher. The lowest structure that kept those electrons localised was relaxed in r²SCAN at the usual k-point, and kept them there too.", "These further numbers aren't settled. By DD-RSH-CAM's own states, at +1, 0 and −1, (+1/0) lies 0.04 eV inside the conduction band."]}, "run_times": {"this_property": ["Our DFT code, r²SCAN DFPT permittivity and Born charges with their ground state (24 atoms, 120 k-points, 440-point k-mesh for the density and further k-points of its own for the field's response): 12 min on 16 vCPUs (Intel Xeon).", "Our DFT code, RPA@r²SCAN dielectric matrix at one q-point with its ground state (24 atoms, 2 k-points, 1,433 empty bands, 150 eV screening cutoff): 34 s on 16 vCPUs (AMD EPYC).", "Our DFT code, DD-RSH-CAM single point (24 atoms, 64 k-points): 3.1 min on 32 vCPUs (Intel Xeon).", "Our DFT code, DD-RSH-CAM's screened stand-in single point with band energies (24 atoms, 64 k-points, bands at 1 k-point): 1.9 min on 32 vCPUs (AMD EPYC).", "Our DFT code, r²SCAN single point (24 atoms, 36 k-points): 24 s on 4 vCPUs (AMD EPYC).", "Our DFT code, HSE06 single point with band energies (24 atoms, 64 k-points, bands at 1 k-point): 2.7 min on 32 vCPUs (AMD EPYC).", "Our DFT code, r²SCAN single point with band energies (24 atoms, 64 k-points, bands at 4 k-points): 1.7 min on 4 vCPUs (Intel Xeon).", "Our DFT code, r²SCAN DFPT permittivity and Born charges with their ground state (24 atoms, 30 k-points): 5.7 min on 16 vCPUs (AMD EPYC).", "Our DFT code, r²SCAN DFPT Γ-point phonons with their ground state (24 atoms, 30 k-points): 79 min on 16 vCPUs (AMD EPYC).", "pydefect, finite-size charge corrections, 12 runs: 1 to 3 s each on 4 vCPUs (AMD EPYC), summing to 24 s.", "Its runs, timed or not, include those on the perfect crystal, and the semilocal search for the defect's structures."]}}